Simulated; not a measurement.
{"formula": "La6Pt3Ag", "space_group": "P2_1/m", "property": "electric field gradients and quadrupole couplings", "method": {"name": "r²SCAN", "program": "dft", "known_error": "These runs use the DFT code's usual PAW data, as the ground state did."}, "notes": ["The gradients are for atoms at rest. Vzz is the tensor's principal value of largest size. A coupling is the size of eQVzz/h, for the isotope's tabulated quadrupole moment Q (Stone, IAEA, INDC(NDS)-0833, 2021). A site's number counts its element's sites in the structure's order.", "Spin–orbit coupling is left out, which can move the gradients at and beside Pt. In our tests it moved some heavy elements' by next to nothing, and Bi's in Bi₂Se₃ by over half.", "The gradients are those of the magnetic state, whose order, uneven filling of the orbitals or slight distortion can give a site a gradient or an asymmetry that the structure's symmetry forbids. Where it makes a site's atoms differ, the largest is given. An NQR line leaves out the hyperfine field of that order, which would split it."], "caution": "Some of these results are doubtful; see the notes after them.", "values": {"sites": {"La1": {"Vzz_1e21_V_per_m2": 8.21, "asymmetry": 0.27, "isotope": "139La", "quadrupole_coupling_size_MHz": 40.9, "highest_NQR_line_MHz": 8.7}, "La2": {"Vzz_1e21_V_per_m2": 5.97, "asymmetry": 0.04, "isotope": "139La", "quadrupole_coupling_size_MHz": 29.7, "highest_NQR_line_MHz": 6.37}, "La3": {"Vzz_1e21_V_per_m2": 3.18, "asymmetry": 0.36, "isotope": "139La", "quadrupole_coupling_size_MHz": 15.9, "highest_NQR_line_MHz": 3.35}, "La4": {"Vzz_1e21_V_per_m2": -7.09, "asymmetry": 0.43, "isotope": "139La", "quadrupole_coupling_size_MHz": 35.3, "highest_NQR_line_MHz": 7.42}, "La5": {"Vzz_1e21_V_per_m2": 9.36, "asymmetry": 0.96, "isotope": "139La", "quadrupole_coupling_size_MHz": 46.6, "highest_NQR_line_MHz": 9.0}, "La6": {"Vzz_1e21_V_per_m2": 6.73, "asymmetry": 0.25, "isotope": "139La", "quadrupole_coupling_size_MHz": 33.5, "highest_NQR_line_MHz": 7.14}, "Pt1": {"Vzz_1e21_V_per_m2": -14.1, "asymmetry": 0.95, "Vzz_axis": "at 79° to its shortest bond (to La)"}, "Pt2": {"Vzz_1e21_V_per_m2": -21.8, "asymmetry": 0.43, "Vzz_axis": "towards a neighbouring La"}, "Pt3": {"Vzz_1e21_V_per_m2": -18.9, "asymmetry": 0.61, "Vzz_axis": "at 77° to its shortest bond (to La)"}, "Ag": {"Vzz_1e21_V_per_m2": -4.77, "asymmetry": 0.43}}}, "structure": {"cell": {"a": 12.319, "b": 4.272, "c": 12.959, "beta": 111.81}, "sites": [["La", "2e", 0.0541, 0.25, 0.3913], ["La", "2e", 0.2406, 0.25, 0.7801], ["La", "2e", 0.4061, 0.25, 0.5635], ["La", "2e", 0.445, 0.25, 0.1057], ["La", "2e", 0.7449, 0.25, 0.7479], ["La", "2e", 0.9142, 0.25, 0.0629], ["Pt", "2e", -0.0009, 0.25, 0.7762], ["Pt", "2e", 0.4235, 0.25, 0.3375], ["Pt", "2e", 0.668, 0.25, 0.0515], ["Ag", "2e", 0.7938, 0.25, 0.4252]], "relaxed_in": "r²SCAN", "starting_structure": "a calculated one from the Alexandria database"}, "ground_state": {"method": "r²SCAN", "program": "dft", "energy_above_hull_meV_per_atom": 57, "magnetic_order": "ferromagnetic"}, "notes_on_the_results": {"notes": ["By Löwdin's projections in the DFT code, Pt1's d orbitals hold 8.91 electrons, and dxy + dx²−y² − (dxz + dyz)/2 − dz² is −0.01, with z along the axis of Vzz; Pt2's d orbitals hold 8.95 electrons, and dxy + dx²−y² − (dxz + dyz)/2 − dz² is −0.02, with z along the axis of Vzz; Pt3's d orbitals hold 8.96 electrons, and dxy + dx²−y² − (dxz + dyz)/2 − dz² is −0.03, with z along the axis of Vzz. These counts move charge from anions to cations, so they compare only between sites with like neighbours, and to about 0.03 electron. A positive imbalance makes Vzz more positive, but uneven p orbitals, which aren't counted, often outweigh it.", "The gradient at Pt1, Pt2 and Pt3 is what is left of large parts that cancel.", "At La1, La2, La3, La4, La5, La6 and Ag, a coarser mesh of k-points may change the gradient by up to a quarter, or by 0.04 × 10²¹ V/m² where it is small.", "We haven't compared a gradient at Pt1, Pt2 and Pt3 with measurement, so the known error doesn't cover it.", "Where the asymmetry is near 1, Vzz's sign and axis say little.", "The remaining notes are on the crystal's structure and ground state.", "DFT often gives a metal weak moments that the real one lacks, so this one's may not be real."]}, "run_times": {"this_property": ["r²SCAN single point with electric field gradients (20 atoms, 300 k-points, spin-polarised): 9.7 min on 16 vCPUs (Intel Xeon).", "r²SCAN single point with electric field gradients on a coarser k-mesh as a check (20 atoms, 144 k-points, spin-polarised): 7.5 min on 16 vCPUs (Intel Xeon).", "r²SCAN single point (20 atoms, 144 k-points, spin-polarised): 4.8 min on 16 vCPUs (Intel Xeon).", "Together these used 5.9 vCPU-hours."]}}